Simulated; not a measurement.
{"formula": "MnPt12Sn3", "space_group": "P4/mmm", "property": "plasma frequency and Fermi velocity", "method": {"name": "r²SCAN", "program": "The DFT code and BoltzTraP2 26.3.1", "known_error": "In our tests on 28 metals, its plasma frequencies missed the measured ones by 13% in the median and were mostly too high, most of all in the magnets Fe and FeSn, at 1.7 and 2.6 times the measured."}, "notes": ["BoltzTraP2 interpolated the bands from 207 irreducible k-points. The sums over the Fermi surface are at 300 K, without spin–orbit coupling. The plasma frequency is Drude's, unscreened. All electrons are taken to have one mean free path λ, which isn't calculated. Correlations that make electrons heavier are left out.", "These are the figures of the magnetic order that is given, and can change much with that order.", "The remaining notes are on the crystal's structure and ground state.", "r²SCAN can give a metal moments that are too large, or that the real one lacks, and can choose the wrong order."], "caution": "The crystal's structure or ground state is in some doubt; see the notes after the results.", "structure": {"cell": {"a": 3.993, "c": 16.038}, "sites": [["Mn", "1a", 0, 0, 0], ["Pt", "1c", 0.5, 0.5, 0], ["Pt", "1d", 0.5, 0.5, 0.5], ["Pt", "2h", 0.5, 0.5, 0.2482], ["Pt", "4i", 0, 0.5, 0.1194], ["Pt", "4i", 0, 0.5, 0.3735], ["Sn", "1b", 0, 0, 0.5], ["Sn", "2g", 0, 0, 0.2433]], "relaxed_in": "r²SCAN", "starting_structure": "a calculated one from the Alexandria database"}, "values": {"plasma_frequency_eV": 2.54, "rms_fermi_velocity_1e5_m_per_s": 2.83, "resistivity_times_mean_free_path_1e-16_ohm_m2": 24.2, "lowest_plasma_frequency_eV": 1.45, "highest_plasma_frequency_eV": 2.94, "resistivity_times_mean_free_path_along_best_axis_1e-16_ohm_m2": 18.9, "resistivity_times_mean_free_path_along_worst_axis_1e-16_ohm_m2": 54.8, "spin_polarisation_of_current_percent": 22}, "ground_state": {"method": "r²SCAN", "program": "dft", "energy_above_hull_meV_per_atom": 5, "magnetic_order": "ferromagnetic", "kind_of_order_is_decided_in_this_method": false}, "notes_on_the_results": {"notes": ["The plasma frequency is 2.94 eV in the ab plane and 1.45 along c, with a root mean square of 2.54.", "The resistivity times λ is 18.9 × 10⁻¹⁶ Ω m² in the ab plane and 54.8 along c, with a harmonic mean of 24.2.", "The mean plasma frequency is 1.99 eV for the majority spin and 1.58 eV for the minority spin, which add in squares. In these sums the two spins have 0.26 and 0.23 states per eV and atom, with root-mean-square velocities of 3.03 and 2.58 × 10⁵ m/s. With one relaxation time, the current's spin polarisation is 22%, in favour of the majority spin.", "The remaining notes are on the crystal's structure and ground state.", "The magnetic order is undecided, since the lowest states are too close to rank with confidence."]}, "run_times": {"this_property": ["r²SCAN single point with band energies, 7 runs (16 atoms, 972 k-points, spin-polarised): from 39 s (bands at 98 k-points) to 1.7 min (bands at 160 k-points) on 16 vCPUs, summing to 8.5 min.", "BoltzTraP2, band interpolation and Boltzmann transport, 3 runs (16 atoms, 24 bands): from 4 s (40 irreducible k-points) to 4 s (207 irreducible k-points) on 4 vCPUs, summing to 12 s.", "Together these used 2.3 vCPU-hours."]}}